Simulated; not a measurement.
{"film": "amorphous Ga–Zn oxide (Ga:Zn = 1:5)", "defect": "one H in an oxygen vacancy", "method": "Plane-wave PAW DFT in VASP 6.6.1, with the potentials In_d, Ga_d_GW, Zn, O and H, at 450 eV, in a periodic amorphous cell of about 72 metal atoms, made self-consistent at the one k-point (¼, ¼, ¼). Each run begins with a rough one in PBEsol, which in a charged cell gives a BRMIX warning, as it starts from neutral atoms. Every run is a single point at a structure that r²SCAN relaxed in our DFT code, in a cell that a learned potential had quenched. A defect's structure is a minimum from a search about one site. It needn't be the lowest there, nor its charge the stable one. The cell has one defect for about 100 O, and a uniform background cancels any charge. Its O are matched to the perfect film's by the least movement, which also names any vacant site, and a distance from the defect is from the nearest of that site and its H. r²SCAN and LAK are meta-GGAs, and HSE06 is a screened hybrid. A hyperfine coupling, as ESR or ENDOR sees it, is between the cell's one unpaired electron and a nucleus, with the atoms at rest, scalar relativity and no spin–orbit coupling. It has an isotropic (Fermi contact) part and a dipolar one, and its principal values include both. The core's polarisation is included for O, and left out for the metals. The nuclear g-factors are 5.586 for ¹H, −0.758 for ¹⁷O, 1.231 for ¹¹⁵In, 1.344 for ⁶⁹Ga and 0.350 for ⁶⁷Zn, from PySCF's table. An atom's spin is that within its own sphere, so the atoms' spins add up to less than one, and H's small sphere holds only about 37% of a neutral H atom's. The spread is the share of the atoms over which the spin lies, by the participation ratio of their spins' sizes. The pattern's standard deviation is that in field of all the ESR lines together, resolved splittings included, from the couplings of all the cell's In, Ga and H, taken as those isotopes, over all directions, at a g of 2 and in a much greater field. It isn't one line's width, and where one nucleus gives most of it, ESR may see separate lines. In, Ga and Zn count as bonded to O within 2.65, 2.35 and 2.5 Å, and to H within 2.45, 2.2 and 2.25, and H to O within 1.3.", "film's_making": "The film is modelled by 7 cubic, periodic and stoichiometric cells of 150 atoms, with no surface and no hydrogen of their own. A learned potential cooled each from a melt, at 30 K/ps from 1,900 to 700 K, at no pressure. Most compositions were cooled more slowly, but those like this one then tend to crystallise. 1 more of this film's cells was dropped for beginning to crystallise. r²SCAN relaxed the cells to zero pressure, though a cube keeps a shear stress of about 1 GPa, and aged them: it put a vacancy (neutral, and +2) or a proton at each O, or a hydride beside each metal atom, relaxed, undid that and relaxed again, and kept any form that was over 0.04 eV lower with no O–O or metal–metal bond. A wider search can still find lower ones. A sputtered or ALD film isn't made so, and its structure may differ.", "known_errors": "Such a form is almost never the stable one, and many sites have none. Of about 2,100, 99% lay over the mean of the two neighbouring charges in HSE06, and a neutral H atom by 1.7 to 3.2 eV. In eight small radicals in r²SCAN, each element's largest principal values were on average within 3% of those of PySCF with all electrons. In another, whose spin lies in a p orbital of O, r²SCAN's isotropic part there was 50% too large, and HSE06's 4%. At a Zn with spin in its d shell, the core's term that is left out can exceed the isotropic coupling. In six defects' cells in r²SCAN, four k-points moved the largest isotropic coupling by at most 3%, though in three the gap closed, so a larger cell, which wasn't tried, might not hold the electron so. LAK's and HSE06's values are at r²SCAN's structure, and would differ at their own. No second code has repeated a film.", "lab_check": "Against the largest principal values at ten nuclei, of interstitial Zn in ZnSe, H in CaF₂, muonium in MgO and the radicals ZnH, GaO and InO, HSE06's median miss was 5%, with eight within 30%, which passes our bars of 15% and three quarters. r²SCAN's was 5%, and LAK's 6%. But the only Ga and In among them, in GaO and InO, were 46 and 68% too small in HSE06, 30 and 44% in r²SCAN, and 10 and 12% in LAK. We found no measured coupling of a vacancy, or in a film.", "series": "Hyperfine couplings: single H atoms in oxygen vacancies in amorphous Ga–Zn oxide (Ga:Zn = 1:5)", "cell": {"name": "cell 5, site 117", "atoms_with_no_defect": "Ga12 Zn60 O78", "side_Å": 12.34, "film's_density_g/cm³": 5.27}, "charge": "0", "hydrogen_is": "H on metal", "metals_about_the_vacant_site_in_the_perfect_film": "Zn4", "atoms_within_4_Å_of_the_defect_or_described_below,_by_their_numbers_in_this_cell,_xyz_in_Å": "the vacant site: 0.97 -0.50 -0.25; H 149: 0.00 0.00 0.00; Zn 19: 0.50 0.08 1.52; Zn 58: -1.85 0.14 0.05; Zn 44: 2.66 -0.57 -1.07; Zn 52: 0.94 -2.42 -0.38; O 94: -1.42 -0.18 -2.10; O 109: -1.40 0.91 1.98; Zn 56: 0.20 0.75 -2.52; O 137: 3.49 0.41 0.37; O 72: 2.17 0.87 -2.37; O 122: 1.32 1.82 2.16; Zn 60: 2.56 2.09 0.64; O 95: -0.71 -2.89 1.11; O 82: -0.33 -2.99 -1.77; O 140: -0.16 2.58 -1.88; O 117: 0.84 -1.17 2.92; O 134: 1.91 -3.46 0.99; O 148: -2.78 1.81 -0.50; O 90: -3.13 -1.34 -0.03; O 79: 3.78 -2.04 -1.53; Zn 39: -1.88 -2.86 -0.41; Zn 23: -0.55 2.62 2.29; Zn 53: 2.31 -2.35 2.51; Zn 30: -1.36 3.29 -0.58; Zn 31: -1.20 -2.20 2.77; Zn 47: -1.22 -1.90 -3.09; Zn 45: -2.69 1.28 -2.48; Ga 8: 5.12 0.97 1.04", "about_this_form": ["A wider search in r²SCAN has since found a lower form at this site and charge.", "In r²SCAN this form's highest filled level lies over the conduction edge or within 0.3 eV of it, so in a larger cell the band may take its electrons."], "electrons": "one more than O²⁻, OH⁻, H⁻ and H₂ need", "spin's_spread": {"r²SCAN": 0.058, "LAK": 0.055, "HSE06": 0.049}, "atom_with_the_most_spin_in_its_sphere": {"r²SCAN": "Zn 52", "LAK": "Zn 52", "HSE06": "Zn 52"}, "nuclei,_which_are_any_H_and_the_atoms_with_the_most_spin_or_contact_density": [{"nucleus": "¹H of atom 149", "neighbours_(and_how_many_O_each_metal_has)": "Zn at 1.60 Å (3 O), Zn at 1.86 Å (4 O); nearest O at 2.54 and 2.59 Å", "spin_in_s,_p_and_d": {"r²SCAN": "0.022 0.001 0.000", "LAK": "0.021 0.001 0.000", "HSE06": "0.020 0.001 0.000"}, "isotropic_coupling_MHz": {"r²SCAN": 88.0, "LAK": 84.9, "HSE06": 78.9}, "principal_values_MHz": {"r²SCAN": [83.7, 84.2, 96.0], "LAK": [80.2, 80.9, 93.4], "HSE06": [73.9, 74.4, 88.3]}}, {"nucleus": "⁶⁷Zn of atom 52", "neighbours": "O at 1.97, 1.97 and 2.27 Å; nearest metal Zn at 2.62 Å", "from_the_defect_Å": 1.92, "in_the_perfect_film": "O at 1.95, 1.96, 1.97 and 2.16 Å; nearest metal Zn at 2.74 Å", "moved_from_there_Å": 0.18, "spin_in_s,_p_and_d": {"r²SCAN": "0.081 0.055 0.008", "LAK": "0.087 0.061 0.005", "HSE06": "0.089 0.059 0.008"}, "isotropic_coupling_MHz": {"r²SCAN": 372, "LAK": 382, "HSE06": 395}, "principal_values_MHz": {"r²SCAN": [361, 365, 391], "LAK": [369, 373, 403], "HSE06": [382, 386, 415]}}, {"nucleus": "⁶⁷Zn of atom 44", "neighbours": "O at 1.90, 1.93 and 2.00 Å; nearest metal Zn at 2.62 Å", "from_the_defect_Å": 1.88, "in_the_perfect_film": "O at 1.88, 1.91, 1.97 and 2.06 Å; nearest metal Zn at 2.82 Å", "moved_from_there_Å": 0.27, "spin_in_s,_p_and_d": {"r²SCAN": "0.049 0.050 0.014", "LAK": "0.051 0.054 0.012", "HSE06": "0.054 0.054 0.013"}, "isotropic_coupling_MHz": {"r²SCAN": 222, "LAK": 220, "HSE06": 237}, "principal_values_MHz": {"r²SCAN": [210, 214, 242], "LAK": [207, 210, 242], "HSE06": [224, 228, 259]}}, {"nucleus": "¹⁷O of atom 79", "neighbours_(and_how_many_O_each_metal_has)": "Ga at 1.85 Å (4 O), Zn at 1.90 Å (3 O), Zn at 1.98 Å (4 O)", "from_the_defect_Å": 3.45, "in_the_perfect_film": "Ga at 1.85 Å (4 O), Zn at 1.88 Å (4 O), Zn at 1.98 Å (4 O)", "moved_from_there_Å": 0.22, "spin_in_s,_p_and_d": {"r²SCAN": "0.007 0.064 0.000", "LAK": "0.007 0.065 0.000", "HSE06": "0.007 0.062 0.000"}, "isotropic_coupling_MHz": {"r²SCAN": -60.9, "LAK": -62.3, "HSE06": -60.6}, "principal_values_MHz": {"r²SCAN": [-48.1, -48.4, -86.1], "LAK": [-50.3, -50.5, -86.2], "HSE06": [-47.8, -48.3, -85.8]}}, {"nucleus": "¹⁷O of atom 82", "neighbours_(and_how_many_O_each_metal_has)": "Zn at 1.94 Å (4 O), Zn at 1.97 Å (3 O), Zn at 2.04 Å (4 O), Zn at 2.06 Å (4 O)", "from_the_defect_Å": 3.19, "in_the_perfect_film": "Zn at 1.96 Å (4 O), Zn at 1.97 Å (4 O), Zn at 2.02 Å (4 O), Zn at 2.06 Å (4 O)", "moved_from_there_Å": 0.04, "spin_in_s,_p_and_d": {"r²SCAN": "0.005 0.039 0.000", "LAK": "0.005 0.044 0.000", "HSE06": "0.005 0.038 0.000"}, "isotropic_coupling_MHz": {"r²SCAN": -44.6, "LAK": -44.9, "HSE06": -42.2}, "principal_values_MHz": {"r²SCAN": [-36.7, -36.9, -60.1], "LAK": [-36.7, -37.1, -60.9], "HSE06": [-34.5, -34.7, -57.6]}}, {"nucleus": "⁶⁷Zn of atom 58", "neighbours": "O at 1.96, 1.99, 2.13 and 2.22 Å; H at 1.86 Å; nearest metal Zn at 2.77 Å", "from_the_defect_Å": 1.86, "in_the_perfect_film": "O at 1.93, 1.97, 2.03 and 2.14 Å; nearest metal Zn at 2.84 Å", "moved_from_there_Å": 0.22, "spin_in_s,_p_and_d": {"r²SCAN": "0.007 0.008 0.004", "LAK": "0.007 0.008 0.004", "HSE06": "0.008 0.008 0.003"}, "isotropic_coupling_MHz": {"r²SCAN": 32.7, "LAK": 32.1, "HSE06": 36.0}, "principal_values_MHz": {"r²SCAN": [30.5, 31.4, 36.2], "LAK": [29.9, 30.7, 35.7], "HSE06": [33.9, 34.6, 39.5]}}, {"nucleus": "⁶⁹Ga of atom 8", "neighbours": "O at 1.82, 1.85, 1.90 and 1.92 Å; nearest metal Zn at 2.82 Å", "from_the_defect_Å": 4.59, "in_the_perfect_film": "O at 1.82, 1.83, 1.90 and 1.92 Å; nearest metal Zn at 2.81 Å", "moved_from_there_Å": 0.15, "spin_in_s,_p_and_d": {"r²SCAN": "0.003 0.002 0.001", "LAK": "0.002 0.002 0.001", "HSE06": "0.002 0.002 0.000"}, "isotropic_coupling_MHz": {"r²SCAN": 54.3, "LAK": 47.5, "HSE06": 46.7}, "principal_values_MHz": {"r²SCAN": [52.8, 53.0, 57.0], "LAK": [45.8, 46.0, 50.5], "HSE06": [45.1, 45.3, 49.7]}}], "ESR_pattern's_standard_deviation_mT": {"whole": {"r²SCAN": 3.3, "LAK": 2.9, "HSE06": 2.8}, "without_the_nucleus_that_adds_most": {"r²SCAN": 2.5, "LAK": 2.2, "HSE06": 2.1}}, "run_times": ["r²SCAN single point with spin, and hyperfine couplings, in VASP (150 atoms): 1,062 s on 16 vCPUs (AMD EPYC).", "LAK single point with spin, and hyperfine couplings, in VASP (150 atoms): 1,130 s on 16 vCPUs (Intel Xeon).", "HSE06 single point with spin, and hyperfine couplings, in VASP (150 atoms): 3,539 s on 32 vCPUs (AMD EPYC)."]}